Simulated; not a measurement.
{"formula": "BaSrSi", "space_group": "Pnma", "property": "elastic stiffness", "method": {"name": "r²SCAN, from the stresses under strains of about 1% with the atoms relaxed, at 0 K", "program": "dft", "known_error": "In our tests of r²SCAN on semiconductors and insulators without moments, the bulk modulus was typically 6% from the measured one (167 crystals), and the shear modulus 4%, mostly too high (57)."}, "notes": ["The constants are the independent ones, in Voigt's notation, with x along a and y in the plane of a and b.", "The first three moduli are a polycrystal's, as Hill's means of Reuss's and Voigt's bounds, and they give the sound speeds and the Debye temperature. The hydrostatic bulk modulus is a single crystal's, in the limit of zero pressure. The minimum conductivity is Cahill's estimate of what vibrations alone would carry in the same solid fully disordered, at high temperature, and isn't the crystal's.", "An elastically stable crystal can still have unstable vibrations."], "caution": "The crystal's structure or ground state is in some doubt; see the notes after the results.", "structure": {"cell": {"a": 8.598, "b": 5.25, "c": 9.614}, "sites": [["Ba", "4c", 0.0259, 0.25, 0.1754], ["Sr", "4c", 0.1447, 0.25, 0.579], ["Si", "4c", 0.2671, 0.25, 0.8971]], "relaxed_in": "r²SCAN", "starting_structure": "a calculated one from the Alexandria database"}, "values": {"bulk_modulus_GPa": 29.1, "shear_modulus_GPa": 16.8, "young_modulus_GPa": 42.3, "poisson_ratio": 0.26, "elastically_stable": true, "elastic_constants_GPa": {"C11": 45.0, "C12": 15.2, "C13": 21.6, "C22": 52.7, "C23": 21.3, "C33": 49.3, "C44": 18.1, "C55": 16.3, "C66": 21.3}, "density_g_per_cm3": 3.87, "hydrostatic_bulk_modulus_GPa": 29.0, "bulk_modulus_bounds_GPa": [29.0, 29.2], "shear_modulus_bounds_GPa": [16.5, 17.1], "universal_anisotropy_index": 0.17, "bulk_over_shear_modulus": 1.73, "young_moduli_along_x_y_z_GPa": [34.7, 42.5, 34.8], "linear_compressibilities_along_x_y_z_per_TPa": [14.0, 11.2, 9.34], "longitudinal_sound_speed_km_per_s": 3.65, "transverse_sound_speed_km_per_s": 2.08, "mean_sound_speed_km_per_s": 2.31, "debye_temperature_K": 208, "minimum_lattice_thermal_conductivity_W_per_m_K": 0.4}, "ground_state": {"method": "r²SCAN", "program": "dft", "energy_above_hull_meV_per_atom": 0, "magnetic_order": "none"}, "notes_on_the_results": {"notes": ["The remaining notes are on the crystal's structure and ground state.", "Learned potentials relaxed some other structures of this formula and put them higher, and DFT didn't calculate them, so one may still be lower.", "In r²SCAN, a gap as narrow as this crystal's is often half the real one, or less."]}, "run_times": {"this_property": ["r²SCAN relaxation in a fixed cell for the elastic constants, 6 runs (12 atoms, 728 k-points, 4 steps): 1.8 to 2.5 min each on 16 vCPUs (AMD EPYC), summing to 13 min."]}}